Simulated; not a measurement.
{"formula": "BaCaAu2In2", "space_group": "P-3m1", "property": "surface energy and work function", "of": {"face": "(1 0 -1 1)", "terminations": ["Ca, with Au at 0.53 Å beneath it as cut", "Au, with In at 1.23 Å beneath it as cut"]}, "method": {"name": "r²SCAN on a slab", "program": "dft", "known_error": "In our r²SCAN tests, work functions were 0.2 eV too low on average and up to 0.7 (37 faces of 16 crystals), and five elements' mean surface energies within 21% of measurement; compounds' are untested."}, "notes": ["The surface stress is rough: in our test on one face of a metal, it went from 0.8 to 1.9 N/m with the mesh and the thickness.", "The cut breaks 9.0 Ba–Au (3.75 Å), 6.8 Ca–Au (3.21 Å), 6.8 Ca–In (3.23 Å), 4.5 Au–In (2.81 Å), 4.5 Ba–In (3.72 Å) and 2.3 Ba–Ca (4.02 Å) bonds per nm², for the two new faces together.", "The slab's two sides differ, so its energy and stress are their means, and any pair of numbers is in the order of the terminations.", "The slab is bare and stoichiometric. A learned potential (PET-OMat) chose its cut and starting positions, from which r²SCAN relaxed it, with its middle held. A reconstruction may have been missed, and no other thickness was tried.", "The values leave out spin–orbit coupling."], "caution": "Some of these results are doubtful; see the notes after them.", "values": {"mean_surface_energy_J_per_m2": 0.75, "work_function_eV": [2.64, 3.52], "mean_tensile_surface_stress_averaged_over_directions_N_per_m": 0.1, "outer_atoms_move_out_from_slab_middle_A": [{"Ca": -0.02}, {"Au": -0.38}]}, "structure": {"cell": {"a": 4.871, "c": 8.042}, "sites": [["Ba", "1a", 0, 0, 0], ["Ca", "1b", 0, 0, 0.5], ["Au", "2d", "1/3", "2/3", 0.3081], ["In", "2d", "1/3", "2/3", 0.6966]], "relaxed_in": "r²SCAN", "starting_structure": "a calculated one from the Alexandria database", "slab": {"atoms": 24, "thickness_A": 14.9, "surface_cell": {"a": 4.87, "b": 9.4, "gamma": 75.0}}}, "ground_state": {"method": "r²SCAN", "program": "dft", "energy_above_hull_meV_per_atom": 24, "magnetic_order": "none"}, "notes_on_the_results": {"notes": ["Another cut of this face, which the learned potential puts about as low or lower, wasn't calculated to the end or failed a check."]}, "run_times": {"this_property": ["The learned potential PET-OMat, first guess at the structure, which DFT may not use (6 atoms): 8 s on 4 vCPUs (AMD EPYC).", "The learned potential PET-OMat, screening and relaxations of candidate slabs, 3 runs (at most 112 atoms): from 46 s (1 face) to 3.3 min (12 faces) on 16 vCPUs (AMD EPYC), summing to 5.3 min.", "r²SCAN relaxation in a fixed cell, 7 runs (cell with vacuum): from 25 s (12 atoms, 64 k-points, 4 steps) to 5.7 min (48 atoms, 24 k-points, 5 steps) on 16 vCPUs (Intel Xeon), summing to 18 min.", "r²SCAN single point, 4 runs: from 45 s (6 atoms, 1,296 k-points) to 2.4 min (6 atoms, 1,344 k-points) on 4 vCPUs (Intel Xeon), summing to 6.5 min.", "r²SCAN single point, 10 runs: from 61 s (24 atoms, 84 k-points, cell with vacuum) to 5.1 min (48 atoms, 48 k-points, cell with vacuum) on 16 vCPUs (Intel Xeon), summing to 21 min.", "Together these used 12 vCPU-hours.", "These runs were for 7 cuts of its faces together."]}}